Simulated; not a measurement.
{"formula": "Zr3Ni4Sb2As2", "space_group": "I-42m", "property": "dielectric response", "method": {"name": "r²SCAN perturbation theory, at 0 K", "program": "dft"}, "notes": ["In our tests on crystals that have gaps under 1.5 eV and no Pb or Bi, the electronic permittivity was up to 40% off.", "The indices and the reflectance, at normal incidence, hold well below the gap and above the vibrations, and the polarisability is by Clausius and Mossotti's relation. A single permittivity is a mean over directions, and the single index and the reflectance follow from the mean electronic permittivity. The principal indices are listed lowest first, and the birefringence is their spread.", "Tensors have x along a and y in the plane of a and b, and a Born tensor is that of the atom at its site's listed position, with a row for each direction of the field. An element's sites are numbered in the structure's order.", "The listed frequencies are harmonic, at Γ and transverse, with each degenerate set given once. Stability away from Γ wasn't calculated.", "The static permittivity is for a cell that keeps its shape, so it leaves out any part from a piezoelectric strain.", "The values leave out spin–orbit coupling."], "caution": "Some of these results are doubtful; see the notes after them.", "structure": {"cell": {"a": 5.995, "c": 11.486}, "sites": [["Zr", "2a", 0, 0, 0], ["Zr", "4d", 0, 0.5, 0.25], ["Ni", "8i", 0.2433, 0.2433, 0.1225], ["Sb", "4e", 0, 0, 0.2653], ["As", "4c", 0, 0.5, 0]], "relaxed_in": "r²SCAN", "starting_structure": "a calculated one from the Open Quantum Materials Database"}, "values": {"static_permittivity": 21.9, "electronic_permittivity": 18.2, "ionic_permittivity": 3.73, "refractive_index": 4.26, "principal_refractive_indices": [4.17, 4.311, 4.311], "birefringence": 0.14, "reflectance_below_the_gap": 0.385, "electronic_polarisability_Å3_per_formula_unit": 42.0, "static_permittivity_tensor": [[22.4, 0, 0], [0, 22.4, 0], [0, 0, 20.9]], "electronic_permittivity_tensor": [[18.6, 0, 0], [0, 18.6, 0], [0, 0, 17.4]], "born_charges_e": [{"site": "Zr1", "mean": 2.93, "tensor": [[3.21, 0, 0], [0, 3.21, 0], [0, 0, 2.36]]}, {"site": "Zr2", "mean": 2.6, "tensor": [[2.5, 0.61, 0], [-0.61, 2.5, 0], [0, 0, 2.81]]}, {"site": "Ni", "mean": -2.71, "tensor": [[-2.71, 0.1, -0.16], [0.1, -2.71, -0.16], [-0.6, -0.6, -2.71]]}, {"site": "Sb", "mean": 1.18, "tensor": [[1.1, -0.04, 0], [-0.04, 1.1, 0], [0, 0, 1.34]]}, {"site": "As", "mean": 0.18, "tensor": [[0.73, 0, 0], [0, -0.29, 0], [0, 0, 0.09]]}], "infrared_active_frequencies_cm-1": [111, 117, 131, 142, 159, 165, 200, 200, 210, 239, 239, 243, 253, 262], "permittivity_that_each_adds": [0.11, 0.0, 0.05, 0.09, 0.01, 0.4, 0.09, 0.11, 0.24, 0.76, 0.52, 0.82, 0.3, 0.22], "other_optical_frequencies_cm-1": [125, 150, 177, 195, 206, 218, 245], "highest_polar_longitudinal_frequency_cm-1": 268}, "ground_state": {"method": "r²SCAN", "program": "dft", "energy_above_hull_meV_per_atom": 70, "magnetic_order": "none"}, "notes_on_the_results": {"notes": ["The k-mesh may be coarse for the vibrations. It wasn't refined further, since a small error in their forces would change the static permittivity by under 4%.", "The least direct gap is only 1.05 eV in r²SCAN, whose gaps are usually too narrow, so the electronic permittivity and the figures that grow with it may be too large. In our tests r²SCAN's ε∞ was 7% above measurement in GaAs, but 29% in Cu₂O, whose band edge has d states.", "Of the 3.73 that the ions add to the mean permittivity, 0.82 comes from the vibration at 243 cm⁻¹ (kinetic energy 50% Zr, 36% Ni and 11% Sb), 0.76 from that at 239 cm⁻¹ (59% Zr, 24% Ni and 15% Sb) and 0.52 from that at 239 cm⁻¹ (47% Zr, 37% As and 15% Ni). The lowest vibration that adds 0.1 or more is at 111 cm⁻¹ (46% Sb, 33% Zr and 18% As), and adds 0.11. The polar vibrations' mean frequency, weighted by what each adds and taken over inverse squares, is 208 cm⁻¹.", "The lowest optical vibration's kinetic energy is 46% Sb, 33% Zr and 18% As, and the highest one's 38% Ni, 33% Sb and 28% Zr.", "The remaining notes are on the crystal's structure and ground state.", "Without spin–orbit coupling, a narrow gap in r²SCAN of a compound of Sb, Te, Hg or Tl can be too wide as well as too narrow."], "on_the_method": {"known_error": "In our tests against measurements, in r²SCAN, electronic permittivities over 5, in transition metals' compounds, were typically 16% too high (12 crystals), and static ones from 20 to 40 were 16% off (20, mostly measured at room temperature)."}}, "run_times": {"this_property": ["r²SCAN DFPT Γ-point phonons, permittivity and Born charges with their ground state (11 atoms, 147 k-points, further k-points of its own for the field's response): 1.7 min on 16 vCPUs (Intel Xeon)."]}}